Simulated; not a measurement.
{"formula": "C13H13OP", "space_group": "Pc", "property": "band gap", "method": {"name": "HSE06, without phonons or spin–orbit coupling, but for the values that name the coupling", "program": "dft", "known_error": "In our tests on crystals of molecules or rare-gas atoms, HSE06's gap was 2 to 4.6 eV narrower than our G₀W₀'s and 3.8 narrower than one measured band gap, though 0.3 above one edge of absorption."}, "notes": ["HSE06's band edges were sought on its k-mesh, at points where the ground state's bands lie at or near their edges, and where its own levels pointed to a narrower gap. So a place that symmetry doesn't fix is usually taken from those bands, and is only rough.", "Coordinates of k are in the reciprocal axes of the conventional cell."], "values": {"band_gap_eV": 4.64, "gap_type": "indirect", "valence_top_at": "near k = (0.39, 0.5, −0.44)", "conduction_bottom_at": "zone-boundary point k = (0.5, 0, 0)", "least_direct_gap_eV": 4.67, "least_direct_gap_at": "zone-boundary point k = (0.5, 0, 0)", "band_gap_with_spin_orbit_eV": 4.64}, "structure": {"cell": {"a": 12.771, "b": 5.603, "c": 7.744, "beta": 108.87}, "sites": [["C", "2a", 0, 0.02, 0], ["C", "2a", 0.0185, 0.4025, 0.8701], ["C", "2a", 0.0638, 0.1846, 0.9437], ["C", "2a", 0.278, 0.2756, 0.6867], ["C", "2a", 0.3302, 0.446, 0.6124], ["C", "2a", 0.335, 0.0709, 0.7664], ["C", "2a", 0.4392, 0.414, 0.6188], ["C", "2a", 0.4441, 0.0386, 0.7725], ["C", "2a", 0.4974, 0.21, 0.7], ["C", "2a", 0.6164, 0.1774, 0.7138], ["C", "2a", 0.8454, 0.2899, 0.9105], ["C", "2a", 0.8908, 0.0709, 0.9834], ["C", "2a", 0.9093, 0.4552, 0.8541], ["H", "2a", 0.035, 0.1497, 0.5565], ["H", "2a", 0.0677, 0.4681, 0.3256], ["H", "2a", 0.1488, 0.1404, 0.9569], ["H", "2a", 0.1934, 0.3046, 0.6833], ["H", "2a", 0.2867, 0.3939, 0.0505], ["H", "2a", 0.2955, 0.0642, 0.3249], ["H", "2a", 0.4793, 0.4516, 0.0609], ["H", "2a", 0.4882, 0.1225, 0.3318], ["H", "2a", 0.6326, 0.2276, 0.5878], ["H", "2a", 0.6435, -0.0069, 0.7493], ["H", "2a", 0.6919, 0.2747, 0.0528], ["H", "2a", 0.8412, 0.0597, 0.5263], ["H", "2a", 0.8737, 0.3739, 0.3004], ["P", "2a", 0.7051, 0.3661, 0.8906], ["O", "2a", 0.6828, 0.3721, 0.3656]], "relaxed_in": "r²SCAN+rVV10", "starting_structure": "a measured one from the Crystallography Open Database"}, "ground_state": {"method": "r²SCAN+rVV10", "program": "dft", "energy_above_hull_meV_per_atom": 141, "band_gap_eV": 3.86, "magnetic_order": "none"}, "notes_on_the_results": {"notes": ["Spin–orbit coupling doesn't change the gap in r²SCAN on this structure, and so is taken not to change HSE06's.", "The remaining notes are on the crystal's structure and ground state.", "Its volume ends 8% smaller than in the measured structure from which it began. The calculation leaves out thermal and zero-point expansion."]}, "run_times": {"this_property": ["HSE06 single point with band energies (56 atoms, 12 k-points, bands at 7 k-points): 37 s on 16 vCPUs (AMD EPYC).", "r²SCAN single point, 2 runs (56 atoms): 8 s (18 k-points) and 18 s (80 k-points) on 16 vCPUs (AMD EPYC).", "r²SCAN single point with band energies, 4 runs (56 atoms, 18 k-points): from 11 s (bands at 10 k-points) to 19 s (bands at 37 k-points) on 16 vCPUs, summing to 61 s.", "r²SCAN+SOC single point with band energies (56 atoms, 18 k-points, with a search for the band edges over many further k-points): 2.0 min on 16 vCPUs (AMD EPYC).", "Together these used 65 vCPU-minutes.", "Of these, the runs added for a study of the band edges with spin–orbit coupling (methods run: r²SCAN, r²SCAN+SOC) used 55 vCPU-minutes.", "A calculation may also rest on runs that weren't added for it."]}}